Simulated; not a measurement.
{"formula": "CaF2", "space_group": "Fm-3m", "property": "a dopant's or impurity's charge states, levels and formation energy", "of": {"defect": "Be on Ca's site"}, "series": ["Guests on Ca's site in CaF2 (Fm-3m)", "Be on Ca's site in different crystals"], "results": {"r²SCAN": {"method": {"name": "r²SCAN supercell at one k-point, searched from several starting structures in PBEsol, corrected for its size, and set against HSE06's band edges, with the energies of the states that are stable or nearly so from a larger supercell of 117 atoms", "program": "VASP 6.6.1 for the supercells and the alignment of the band edges, and our DFT code for the host's permittivities, gap in HSE06 and competing phases, with our own scripts for the search, the relaxations and the size correction", "known_error": "As it's run here, against 16 measured levels of s and p elements on a site (12 in Si or Ge), this method was 0.09 eV off on average, or 7% of the gap (34% at worst), where guessing mid-gap is 31% off. That passed our mark. It gave no value for 2 more. The tests of the method as it's run here weren't blind: the calculation, and our rules for which values count, were refined after results on those cases had been seen, though nothing was fitted to them. Formation energies were checked only for 8 interstitial 3d metals in Si, and were 0.43 eV (16%) from measured ones on average, and mostly too low.", "formation_energies": "They are VASP's, all lowered by 0.11 eV, which is our DFT code's difference from it on single points at a charge of 0, each with its own elements. That is because VASP's PAW files here are lighter."}, "values": {"host_band_gap_in_HSE06_eV": 9.44, "stable_charges": [0, -2], "further_charges_may_be_stable": true, "transition_levels": [{"charges": "0/-2", "above_valence_band_eV": 8.97, "below_conduction_band_eV": 0.47}], "formation_energy_with_fermi_level_at_valence_band_top_eV": {"0": 1.93, "-1": 11.18, "-2": 19.88, "-3": 29.7}, "formation_energy_with_fermi_level_in_mid_gap_eV": 1.93, "growth_for_these_energies": {"favours_the_defect": "most", "chemical_potentials_from_elements_at_0_K_eV": {"Be": -8.53, "Ca": -10.54}, "in_equilibrium_with": ["solid CaBeF₄ from OQMD"]}}, "bader_charges": {"method": "Bader's partition of r²SCAN's density in our DFT code, on VASP's structures and spins, in units of e. They are usually much smaller than formal charges.", "by_the_cell's_charge": {"+3": {"guest": 1.79, "atom_that_it_replaces": 1.69, "nearest_neighbours": [{"element": "F", "count": 4, "mean_charge": -0.76, "in_the_perfect_crystal": -0.85}]}, "+1": {"guest": 1.79, "atom_that_it_replaces": 1.69, "nearest_neighbours": [{"element": "F", "count": 4, "mean_charge": -0.78, "in_the_perfect_crystal": -0.85}]}, "0": {"guest": 1.79, "atom_that_it_replaces": 1.69, "nearest_neighbours": [{"element": "F", "count": 4, "mean_charge": -0.89, "in_the_perfect_crystal": -0.85}]}, "−2": {"guest": 0.42, "atom_that_it_replaces": 1.69, "nearest_neighbours": [{"element": "F", "count": 2, "mean_charge": -0.93, "in_the_perfect_crystal": -0.85}]}}}, "second_code": {"method": "Our DFT code repeated the stable states in r²SCAN as single points on VASP's structures and spins, with its own PAW files and its own energies of the elements. It then searched each for a lower electronic state, with the spin free and the atoms held. The structures, the band edges, any change in a larger supercell and any hydrogen-like estimate are taken from the first calculation, so those aren't checked.", "levels_above_valence_band": {"(0/−2)": {"VASP_eV": 8.97, "dft_eV": 8.97, "difference_as_percent_of_the_gap": 0.0}}, "formation_energy_from_the_elements_in_mid_gap": {"VASP_eV": 4.05, "dft_eV": 3.94, "difference_as_percent": -2.6}, "search_by_charge": {"+3": "It found no state more than 0.05 eV lower.", "+1": "It found no state more than 0.05 eV lower.", "0": "It found no state more than 0.05 eV lower.", "−2": "It found no state more than 0.05 eV lower."}}}, "HSE06": {"method": {"name": "HSE06 supercell at one k-point, with the atoms relaxed from where r²SCAN left them after a search in PBEsol, and also from where the other hybrid did, and corrected for its size, with r²SCAN's changes of energy in a larger supercell of 117 atoms", "program": "Our DFT code, after the semilocal runs in VASP 6.6.1, with our own scripts for the search, the relaxations and the size correction", "known_error": "As it's run here, against 18 measured levels of s and p elements on a site (13 in Si or Ge), this method was 0.08 eV off on average, or 9% of the gap (36% at worst), and mostly too high, where guessing mid-gap is 32% off. That passed our mark. The tests of the method as it's run here weren't blind: the calculation, and our rules for which values count, were refined after results on those cases had been seen, though nothing was fitted to them."}, "values": {"host_band_gap_eV": 9.44, "stable_charges": null, "transition_levels": [{"charges": "+1/0", "above_valence_band_eV": null, "below_conduction_band_eV": null}, {"charges": "0/-2", "above_valence_band_eV": 9.07, "below_conduction_band_eV": 0.37}]}}, "DD-RSH-CAM": {"method": {"name": "DD-RSH-CAM supercell at one k-point, with the atoms relaxed from where r²SCAN left them after a search in PBEsol, and also from where the other hybrid did, and corrected for its size, with r²SCAN's changes of energy in a larger supercell of 117 atoms", "program": "Our DFT code, after the semilocal runs in VASP 6.6.1, with our own scripts for the search, the relaxations and the size correction", "known_error": "As it's run here, against 16 measured levels of s and p elements on a site (13 in Si or Ge), this method was 0.10 eV off on average, or 10% of the gap (42% at worst), and mostly too high, where guessing mid-gap is 31% off. That passed our mark. It gave no value for 2 more. The tests of the method as it's run here weren't blind: the calculation, and our rules for which values count, were refined after results on those cases had been seen, though nothing was fitted to them."}, "values": {"host_band_gap_eV": 13.34, "stable_charges": null, "transition_levels": [{"charges": "+3/+1", "above_valence_band_eV": null, "below_conduction_band_eV": null}, {"charges": "+1/0", "above_valence_band_eV": null, "below_conduction_band_eV": null}, {"charges": "0/-2", "above_valence_band_eV": 11.95, "below_conduction_band_eV": 1.4}, {"charges": "-2/-3", "above_valence_band_eV": 12.92, "below_conduction_band_eV": 0.42}, {"charges": "-3/-4", "above_valence_band_eV": 12.95, "below_conduction_band_eV": 0.39}]}}}, "agreement": "This defect has no settled list of stable charges in HSE06 or DD-RSH-CAM, so the functionals aren't compared on those, or on whether it has donor or acceptor levels. The one level that can be compared is (0/−2): r²SCAN, HSE06 and DD-RSH-CAM put it 95%, 96% and 90% of the way up their gaps, and differ by 6% of the gap. Levels that aren't settled in HSE06 and DD-RSH-CAM are left out of this comparison, and may differ more. These results aren't independent: the hybrids start from r²SCAN's structures and spins, or from each other's, and try no other charge, and r²SCAN takes HSE06's band edges.", "formation_energy_from_the_elements_in_mid_gap": {"about": "The guest comes from its element at 0 K, and any atom that it replaces returns to its own, so no compound limits their chemical potentials. The Fermi level is in the middle of HSE06's gap, and each method has its own lowest charge there. The elements have r²SCAN's structures and magnetic orders in each method, but for weak moments and moves worth under 0.05 eV, and any change that r²SCAN found in a larger supercell is added in each. Unless it's noted otherwise, the r²SCAN and rev-vdW-DF2 values are VASP's, shifted by our DFT code's difference from it on single points in r²SCAN. The HSE06 value comes from the same code and supercells as its levels, with no dispersion forces. The rev-vdW-DF2 value comes from single points in VASP on r²SCAN's structures and spins, at each charge within 0.5 eV of the lowest in r²SCAN. HSE06's and rev-vdW-DF2's formation energies haven't been checked against measurements.", "r²SCAN": {"program": "VASP, shifted towards our DFT code", "charge": 0, "energy_eV": 3.94}, "HSE06": {"program": "our DFT code", "charge": 0, "energy_eV": 3.6, "by_charge_with_fermi_level_at_valence_band_top_eV": {"0": 3.6, "−2": 21.75}}, "rev-vdW-DF2": {"program": "VASP, shifted towards our DFT code", "charge": 0, "energy_eV": 3.75}, "agreement": {"on_the_sign": "they agree", "spread_eV": 0.34, "spread_as_percent_of_the_mean_size": 9}}, "explaining_quantities": {"about": "These are for the first supercell, and the charges that came out stable, except those whose energy is only an estimate. Each functional relaxes from the last one's structure, and stops once it's predicted to gain under 8 meV more (16 in r²SCAN, after its first step), so distances may be a few hundredths of an Å off its own minimum, or still the last one's. One k-point can split bonds that should be equal, by as much as 6% for a soft centre in a narrow gap, and so a splitting of that size doesn't show a real distortion. A guest's move off its site may be false too. Orbitals are Kohn–Sham ones at the supercell's one k-point, which misses the band edges, and count from that functional's own valence-band top with no correction for the cell's charge, so they aren't transition levels. The nearest atoms needn't all be bonded.", "host_band_edges_on_r²SCAN's_structure_with_the_mean_potentials_aligned": {"r²SCAN": {"valence_band_top_eV": 0.0, "conduction_band_bottom_eV": 8.04}, "HSE06": {"valence_band_top_eV": -1.04, "conduction_band_bottom_eV": 8.41}}, "host_static_permittivity_in_r²SCAN_principal_values": [7.2, 7.2, 7.2], "r²SCAN": {"moments_and_shares": "within VASP's atomic spheres", "nearest_atoms_of_the_replaced_atom_Å": {"F": [2.35, 2.35, 2.35, 2.35, 2.35, 2.35, 2.35, 2.35]}, "by_charge": {"+3": {"is_settled": false, "nearest_atoms_Å": {"F": [1.55, 1.56, 1.56, 1.64, 2.74, 2.81, 2.86, 3.0]}, "guest_off_its_site_Å": 0.84, "largest_move_of_a_host_atom_Å": 1.65, "the_cell's_moment_μB": 1, "moment_on_the_guest_μB": -0.01, "highest_filled_orbital": {"eV": 0.22, "percent_on_the_guest": 0}, "lowest_empty_orbital": {"eV": 0.72, "percent_on_the_guest": 0}}, "+1": {"is_settled": false, "nearest_atoms_Å": {"F": [1.58, 1.59, 1.59, 1.6, 2.61, 2.94, 3.0, 3.03]}, "guest_off_its_site_Å": 0.84, "largest_move_of_a_host_atom_Å": 1.74, "the_cell's_moment_μB": 1, "moment_on_the_guest_μB": -0.01, "highest_filled_orbital": {"eV": 0.3, "percent_on_the_guest": 0}, "lowest_empty_orbital": {"eV": 1.19, "percent_on_the_guest": 0}}, "0": {"nearest_atoms_Å": {"F": [1.57, 1.57, 1.58, 1.64, 3.12], "Ca": [3.12, 3.15, 3.16]}, "guest_off_its_site_Å": 1.03, "largest_move_of_a_host_atom_Å": 0.67, "the_cell's_moment_μB": 0, "highest_filled_orbital": {"eV": 0.46, "percent_on_the_guest": 0}, "lowest_empty_orbital": {"eV": 8.52, "percent_on_the_guest": 3}}, "-2": {"nearest_atoms_Å": {"F": [1.56, 1.58, 2.95, 3.16, 3.28], "Ca": [2.87, 3.08, 3.16]}, "guest_off_its_site_Å": 1.25, "largest_move_of_a_host_atom_Å": 2.01, "the_cell's_moment_μB": 0, "highest_filled_orbital": {"eV": 5.45, "percent_on_the_guest": 53}, "lowest_empty_orbital": {"eV": 8.18, "percent_on_the_guest": 23}}}}, "HSE06": {"moments_and_shares": "Hirshfeld's and Voronoi's, in our DFT code", "nearest_atoms_of_the_replaced_atom_Å": {"F": [2.35, 2.35, 2.35, 2.35, 2.35, 2.35, 2.35, 2.35]}, "by_charge": {"+3": {"is_settled": false, "nearest_atoms_Å": {"F": [1.54, 1.55, 1.56, 1.62, 2.77, 2.78, 3.03, 3.06]}, "guest_off_its_site_Å": 0.86, "largest_move_of_a_host_atom_Å": 1.63, "the_cell's_moment_μB": 1, "moment_on_the_guest_μB": 0.0, "highest_filled_orbital": {"eV": 0.19, "percent_on_the_guest": 0}, "lowest_empty_orbital": {"eV": 2.91, "percent_on_the_guest": 0}}, "+1": {"is_settled": false, "nearest_atoms_Å": {"F": [1.54, 1.55, 1.56, 1.64, 2.67, 2.85, 3.03], "Ca": [3.17]}, "guest_off_its_site_Å": 0.92, "largest_move_of_a_host_atom_Å": 1.77, "the_cell's_moment_μB": 1, "moment_on_the_guest_μB": 0.0, "highest_filled_orbital": {"eV": 0.19, "percent_on_the_guest": 0}, "lowest_empty_orbital": {"eV": 3.58, "percent_on_the_guest": 1}}, "0": {"is_settled": false, "nearest_atoms_Å": {"F": [1.56, 1.56, 1.57, 1.64, 3.14], "Ca": [3.12, 3.15, 3.16]}, "guest_off_its_site_Å": 1.04, "largest_move_of_a_host_atom_Å": 0.68, "the_cell's_moment_μB": 0, "highest_filled_orbital": {"eV": 0.3, "percent_on_the_guest": 0}, "lowest_empty_orbital": {"eV": 9.95, "percent_on_the_guest": 1}}, "-2": {"is_settled": false, "nearest_atoms_Å": {"F": [1.55, 1.58, 2.96, 3.17, 3.28], "Ca": [2.87, 3.09, 3.15]}, "guest_off_its_site_Å": 1.26, "largest_move_of_a_host_atom_Å": 2.0, "the_cell's_moment_μB": 0, "highest_filled_orbital": {"eV": 6.15, "percent_on_the_guest": 53}, "lowest_empty_orbital": {"eV": 9.6, "percent_on_the_guest": 30}}}}, "DD-RSH-CAM": {"moments_and_shares": "Hirshfeld's and Voronoi's, in our DFT code", "nearest_atoms_of_the_replaced_atom_Å": {"F": [2.35, 2.35, 2.35, 2.35, 2.35, 2.35, 2.35, 2.35]}, "by_charge": {"+3": {"is_settled": false, "nearest_atoms_Å": {"F": [1.53, 1.53, 1.53, 1.55, 2.67, 2.76, 2.8], "Ca": [3.11]}, "guest_off_its_site_Å": 0.97, "largest_move_of_a_host_atom_Å": 1.79, "the_cell's_moment_μB": 1, "moment_on_the_guest_μB": 0.0, "highest_filled_orbital": {"eV": 0.28, "percent_on_the_guest": 0}, "lowest_empty_orbital": {"eV": 7.96, "percent_on_the_guest": 0}}, "+1": {"is_settled": false, "nearest_atoms_Å": {"F": [1.49, 1.5, 1.51, 1.7, 2.71, 3.04, 3.09], "Ca": [3.1]}, "guest_off_its_site_Å": 1.05, "largest_move_of_a_host_atom_Å": 1.87, "the_cell's_moment_μB": 1, "moment_on_the_guest_μB": 0.01, "highest_filled_orbital": {"eV": 0.29, "percent_on_the_guest": 0}, "lowest_empty_orbital": {"eV": 8.41, "percent_on_the_guest": 1}}, "0": {"is_settled": false, "nearest_atoms_Å": {"F": [1.53, 1.53, 1.54, 1.61, 3.23], "Ca": [3.07, 3.1, 3.1]}, "guest_off_its_site_Å": 1.12, "largest_move_of_a_host_atom_Å": 0.73, "the_cell's_moment_μB": 0, "highest_filled_orbital": {"eV": 0.24, "percent_on_the_guest": 0}, "lowest_empty_orbital": {"eV": 13.89, "percent_on_the_guest": 1}}, "-2": {"is_settled": false, "nearest_atoms_Å": {"F": [1.52, 1.55, 3.02, 3.22, 3.24], "Ca": [2.88, 3.05, 3.2]}, "guest_off_its_site_Å": 1.29, "largest_move_of_a_host_atom_Å": 1.99, "the_cell's_moment_μB": 0, "highest_filled_orbital": {"eV": 7.86, "percent_on_the_guest": 55}, "lowest_empty_orbital": {"eV": 13.58, "percent_on_the_guest": 30}}, "-3": {"is_settled": false, "nearest_atoms_Å": {"F": [1.6, 1.64, 3.03, 3.32], "Ca": [2.78, 2.97, 3.02, 3.21]}, "guest_off_its_site_Å": 1.37, "largest_move_of_a_host_atom_Å": 1.95, "the_cell's_moment_μB": 1, "moment_on_the_guest_μB": 0.26, "highest_filled_orbital": {"eV": 10.04, "percent_on_the_guest": 37}, "lowest_empty_orbital": {"eV": 13.63, "percent_on_the_guest": 24}}, "-4": {"is_settled": false, "nearest_atoms_Å": {"F": [1.53, 3.08, 3.1, 3.44, 3.46], "Ca": [2.7, 2.86, 2.89]}, "guest_off_its_site_Å": 1.38, "largest_move_of_a_host_atom_Å": 1.64, "the_cell's_moment_μB": 2, "moment_on_the_guest_μB": 0.56, "highest_filled_orbital": {"eV": 9.67, "percent_on_the_guest": 39}, "lowest_empty_orbital": {"eV": 13.36, "percent_on_the_guest": 30}}}}}, "structure": {"host": {"relaxed_in": "r²SCAN", "relaxed_by": "our DFT code", "cell": {"a": 5.438}, "sites": [["Ca", "4a", 0, 0, 0], ["F", "8c", 0.25, 0.25, 0.25]], "starting_structure": "a measured one from the Crystallography Open Database"}, "defect_in_r²SCAN": {"supercell_vectors_Å": [[-2.719, 5.438, 8.157], [8.157, 5.438, 2.719], [-8.157, 5.438, -2.719]], "the_16_nearest_atoms_from_the_guest_by_charge_Å": {"+3, not settled": [["F", -0.5, -0.69, 1.3], ["F", -1.17, -0.33, -0.98], ["F", 1.23, -0.59, -0.76], ["F", 0.48, 1.49, 0.48], ["F", 2.03, -0.64, 1.73], ["F", -1.04, 2.03, 1.63], ["F", 1.34, 2.07, -1.44], ["F", -1.4, 2.35, -1.22], ["Ca", 0.06, -1.94, -2.46], ["Ca", -2.62, -1.94, 0.29], ["Ca", 2.83, -2.14, 0.16], ["F", -1.32, -3.19, -1.05], ["Ca", 0.22, -1.99, 3.05], ["Ca", -2.59, 0.87, -2.47], ["F", 1.41, -3.33, -1.16], ["Ca", 2.99, 0.72, -2.44]], "+1, not settled": [["F", 1.24, -0.62, -0.76], ["F", -0.78, -0.61, 1.24], ["F", -1.1, -0.34, -1.11], ["F", 0.45, 1.47, 0.43], ["F", 1.79, -0.73, 1.75], ["F", -1.12, 2.16, 1.66], ["F", -1.28, 2.35, -1.37], ["F", 1.69, 2.19, -1.21], ["Ca", 0.2, -1.94, -2.51], ["Ca", -2.55, -1.98, 0.18], ["Ca", 0.29, -1.97, 2.92], ["Ca", 2.95, -1.97, 0.24], ["F", -1.21, -3.21, -1.18], ["Ca", -2.49, 0.87, -2.57], ["F", -1.14, -3.27, 1.55], ["F", 1.57, -3.27, -1.17]], "0": [["F", 0.54, 0.47, 1.4], ["F", 0.52, -1.38, -0.55], ["F", -1.41, 0.49, -0.52], ["F", 0.93, 0.99, -0.93], ["Ca", 2.16, -0.56, -2.17], ["F", -2.1, 0.9, 2.13], ["Ca", 2.19, 2.19, 0.59], ["Ca", -0.57, 2.2, -2.19], ["F", 0.95, -2.16, 2.11], ["F", -2.13, -2.17, -0.9], ["F", -2.05, -2.03, 2.03], ["F", 3.52, 0.75, -0.76], ["F", 0.75, 0.77, -3.53], ["F", 0.81, 3.61, -0.75], ["Ca", -3.25, -0.64, -2.1], ["F", -1.91, 3.35, -0.75]], "-2": [["F", -0.16, 0.71, -1.37], ["F", -0.11, 1.28, 0.93], ["Ca", -1.57, -0.3, 2.38], ["F", -0.54, -2.01, -2.09], ["Ca", -1.59, 2.61, -0.36], ["F", 2.64, 1.32, 1.12], ["Ca", -1.58, -2.73, -0.19], ["F", -2.88, 1.24, 0.99], ["F", 2.71, -1.66, 1.15], ["Ca", -1.55, -0.25, -3.04], ["F", 2.62, 1.32, -1.82], ["F", 2.59, -1.62, -1.84], ["F", -2.88, 1.27, -1.73], ["F", -3.15, -1.41, 1.01], ["F", -1.34, -2.65, 2.16], ["Ca", 1.19, 2.58, 2.37]]}}}, "notes": {"on all the methods": ["Charges from +4 to −4 were calculated, in a supercell of 60 atoms whose images lie 10.2 Å apart. There, at one mean-value k-point, away from Γ, VASP relaxed 137 defect structures with PBEsol, and then, with r²SCAN, the best at each charge that the defect held. A relaxation stops, often at its first step in the second functional, once it is predicted to gain under 4 meV more in the first or 8 meV in the second (16 after its first step), and that gain is counted. One that runs out of steps may have up to 50 meV left. The size correction (after Kumagai and Oba) uses a static permittivity of 7.2. Of the structures in PBEsol, 84 began from random distortions, at charges of +3, +2, +1, 0, −1, −2 and −3, and 17 of these came to no usable end. Where PBEsol left other forms near the best there, the lowest few were relaxed in r²SCAN too. Last, 16 in PBEsol began from the best structure of a nearby charge. That stage, with its finds carried to nearby charges, lowered the first supercell's own state by 0.45 eV at +2. Since the first supercell's size can decide between close structures, one more of them, at a charge of +2, was relaxed in r²SCAN in a larger one too. No clearly lower state came of that.", "An electron that might trap itself beside it wasn't sought.", "Only the nearest neighbours are listed, so longer bonds may be left out.", "Every value leaves out spin–orbit coupling, which in r²SCAN hardly changes the host's gap.", "The host was relaxed with its symmetry kept. On a coarser k-mesh that both codes took, VASP's gap with the supercell's PAW files differs from our DFT code's in HSE06 by −0.006 eV (−0.1%), and in DD-RSH-CAM by −0.030 eV (−0.2%).", "DD-RSH-CAM's share of exact exchange comes from the electronic permittivity in r²SCAN, and wasn't made self-consistent. Fitted to the screening in the random-phase approximation on r²SCAN's bands, its inverse range is 1.51 Å⁻¹.", "The search can still miss a lower structure. In 91 settled defects of a random sample, twelve further random starting structures at each charge that they held lowered the least energy at some Fermi level by over 0.1 eV in 11, in r²SCAN's first supercell. The median of those falls was 0.4 eV (17% of the gap), and the largest 1.9 eV. Counting unstable charges too, 27 of 424 states fell by over 0.1 eV. This record's values include no such further random structures.", "At a charge of +2, the stage with random starts replaced the search's earlier state, for a gain of under 0.5 eV. That earlier state may not have gone on to any larger supercell or hybrid, where it could be the lower. ", "To scale any error here, 0.1 eV is 1.1% of this crystal's gap in HSE06. The tests and other runs of ours that the methods' notes cite mostly used earlier builds of the programs."], "on r²SCAN": ["Aligned by the mean electrostatic potential, HSE06's valence-band top lies 1.04 eV below r²SCAN's, and its conduction-band bottom 0.37 eV above r²SCAN's, whose gap is 8.04 eV with the supercell's settings. Unless it is said below, a deep level stays put while those edges move, so its depth changes by that edge's shift.", "With r²SCAN, VASP also relaxed the states that are stable or nearly so in a larger supercell, of 117 atoms whose images lie 12.8 Å apart, and corrected them likewise. That changed their energies by +0.20 eV at +3, +0.28 eV at +2, +0.08 eV at +1, +0.06 eV at 0, +0.09 eV at −1, +0.18 eV at −2 and +0.27 eV at −3. The results include those changes, while the structures and the relaxation that follows a capture are the first cell's. Any other charge takes the change of the nearest one that was repeated. Counting from the valence-band top, the first cell alone gave (+3/+2) at 0.12 eV; (+2/+1) at 0.37 eV; (+1/0) at 0.92 eV; (0/−2) at 8.91 eV. Not all of that is settled.", "The level (0/−2) takes more than one electron at once (negative U), and there the charge −1 lies 0.28 eV higher.", "At a charge of 0, it has 4 F at 1.57 to 1.64 Å, where Ca had 8 F at 2.35 Å (of which 4 F are now 3.12 to 3.53 Å away), and lies 1.0 Å off the site. At a charge of +1, with one unpaired electron and 94% of the atoms' spin on three F, it has 4 F at 1.59 Å, where Ca had 8 F at 2.35 Å (of which 4 F are now 2.61 to 3.03 Å away), and lies 0.8 Å off the site, and one F atom has moved 1.7 Å towards the defect's site. At a charge of −2, it has 2 F at 1.56 to 1.58 Å, where Ca had 8 F at 2.35 Å (of which 6 F are now 2.95 to 3.67 Å away), and lies 1.3 Å off the site, and one F atom has moved 2.0 Å away from the defect's site. At a charge of +3, with one unpaired electron and 93% of the atoms' spin on six F, it has 4 F at 1.55 to 1.64 Å, where Ca had 8 F at 2.35 Å (of which 4 F are now 2.74 to 3.00 Å away), and lies 0.8 Å off the site, and one F atom has moved 1.7 Å towards the defect's site.", "At a charge of +2 it or the atoms near it can rearrange, but the best such structure that was found misses being stable by 0.02 eV where it comes nearest: it has 4 F at 1.51 to 1.92 Å, where Ca had 8 F at 2.35 Å (of which 4 F are now 2.64 to 3.20 Å away), and lies 0.9 Å off the site, and one F atom has moved 1.5 Å towards the defect's site, and two F have formed a bond of 1.68 Å.", "The following capture's numbers are only for information, and aren't settled, since the energy of one of its two charges isn't. At a charge of +1 the defect can capture an electron from the conduction-band bottom, which frees 8.55 eV. The atoms then move, by 7.8 amu^½ Å in mass-weighted distance, and give 2.95 eV to phonons, so the emission peaks at 5.59 eV. Of that relaxation, 0.66 eV is the correction for the cell's size, mostly for the ions' polarisation beyond it. The motion and its forces are only those within the cell. Any error in HSE06's gap passes into these energies. So this capture's relaxation probably includes a step from one well to another, which one pair of parabolas doesn't describe, and no phonon energy, Huang–Rhys factor, barrier or width is given.", "At a charge of +1, but for the move of the valence-band top to HSE06's, holes are bound hardly more deeply than in the perfect crystal, if at all, and may lie on the host. So that charge isn't counted. Whether a charge more positive than 0 is stable isn't known, since that turns on an energy that this method can't give.", "These numbers aren't settled, and are only for information. With the Fermi level at the valence-band top, the formation energy came out at 0.66 eV at a charge of +3, 0.86 eV at +2 and 1.03 eV at +1. Counted from the valence-band top, the runs put the level (+3/+1) at 0.19 eV and the level (+1/0) at 0.90 eV.", "With the Fermi level at the valence-band top, the formation energy is 39.83 eV at a charge of −4. By these runs that charge is never stable, and in a larger cell the defect may not keep it.", "F₂ is taken as no richer than at 1000 K and 1 bar, and all else is at 0 K.", "The size correction reaches 2.5 eV in the first supercell, so the energy at a charge of −3 is less sure. HSE06 often makes so wide a gap too narrow, by a few tenths of an eV or, in the widest, by over 2 eV, so levels may lie further from one edge or both than is given, and one just inside the true gap may be missed. The edges' error also passes into the formation energies of charged states, and of those with a shallow or localised carrier.", "The chemical potentials rest on energies at 0 K in r²SCAN, by our DFT code, of the elements, the host and any competing phases, each relaxed within its symmetry and searched for lower magnetic states in small cells. Those phases were picked from lists of known and predicted crystals by earlier calculations and learned potentials' estimates, so one may have been missed. Unmeasured cells that seem to be only the host with a little of the guest weren't counted.", "The formation energy depends only on the difference between the two chemical potentials, and other pairs may give the same.", "The potentials depend on a compound of which our lists have no measured structure. If it isn't really so stable, the defect would usually cost less.", "Between the charges +3 and +1 this Be's Bader charge changes by only 0.01 e, so the carriers that make that difference probably lie mostly on the host's atoms.", "Between the charges +1 and 0 this Be's Bader charge changes by only 0.01 e, so the carriers that make that difference probably lie mostly on the host's atoms."], "on HSE06": ["Our DFT code then relaxed the perfect cell and nine of the defect's structures in HSE06, on the same lattice. The perfect cell's atoms hardly moved. The valence-band top is the perfect cell's highest level, moved by HSE06's step from its k-point to the true top, and the gap of 9.4 eV is HSE06's by our DFT code.", "The study in r²SCAN has these doubts. At a charge of +1, but for the move of the valence-band top to HSE06's, holes are bound hardly more deeply than in the perfect crystal, if at all, and may lie on the host. So that charge isn't counted. Whether a charge more positive than 0 is stable isn't known, since that turns on an energy that this method can't give. The hybrid started only from its structures and what those became in the other hybrid, so a level beside a charge of +1 isn't settled here either.", "At a charge of +3 the last holes include some on the host's atoms, up to 4.5 Å from the guest. Their level of 0.22 eV is hardly deeper, if at all, than that of a hole in the perfect crystal, which we estimate at 0.40 eV. So that charge isn't counted. Whether a charge more positive than +1 is stable isn't known.", "At each structure's end our DFT code searched for a lower electronic state, with the net spin free. The atoms were held in that search, so it can miss a state that is lower only once they have moved. For the states that count it found none more than 0.03 eV lower.", "At a charge of +3 the defect was also relaxed from the structure and spin that it has in DD-RSH-CAM, which gave no clearly lower state that it holds tightly.", "With r²SCAN, VASP also relaxed the states that are stable or nearly so in a larger supercell, of 117 atoms whose images lie 12.8 Å apart, and corrected them likewise. That changed their energies by +0.20 eV at +3, +0.28 eV at +2, +0.08 eV at +1, +0.06 eV at 0, +0.09 eV at −1, +0.18 eV at −2 and +0.27 eV at −3. HSE06 wasn't run in that cell, and its energies at those charges are given the same changes. Any other charge takes the change of the nearest one that was repeated.", "As the Fermi level rises through the gap, the defect's charge seems to go from +3 to +1, then 0, then −2. (+3/+1) isn't settled, and came out 0.22 eV above the valence-band top and 9.22 eV below the conduction-band bottom. It takes more than one electron at once, but there the charge +2 lies 0.09 eV higher, so near that a negative U isn't shown. (+1/0) isn't settled, and came out 0.77 eV above the valence-band top and 8.67 eV below the conduction-band bottom. (0/−2) lies 9.07 eV above the valence-band top and 0.37 eV below the conduction-band bottom. It takes more than one electron at once (negative U), and there the charge −1 lies 0.34 eV higher.", "Counting from the valence-band top, the study from r²SCAN's energies, in the same gap, has (+3/+1) at 0.19 eV; (+1/0) at 0.90 eV; (0/−2) at 8.97 eV. Not all of that study's levels are settled.", "At a charge of 0, it has 4 F at 1.56 to 1.64 Å, where Ca had 8 F at 2.35 Å (of which 4 F are now 3.14 to 3.56 Å away), and lies 1.0 Å off the site. At a charge of +1, with one unpaired electron and 95% of the atoms' spin on two F, it has 4 F at 1.54 to 1.64 Å, where Ca had 8 F at 2.35 Å (of which 4 F are now 2.67 to 3.27 Å away), and lies 0.9 Å off the site, and one F atom has moved 1.8 Å towards the defect's site. At a charge of −2, it has 2 F at 1.55 to 1.58 Å, where Ca had 8 F at 2.35 Å (of which 6 F are now 2.96 to 3.65 Å away), and lies 1.3 Å off the site, and one F atom has moved 2.0 Å away from the defect's site. At a charge of +3, with one unpaired electron and 97% of the atoms' spin on six F, it has 4 F at 1.54 to 1.62 Å, where Ca had 8 F at 2.35 Å (of which 4 F are now 2.77 to 3.06 Å away), and lies 0.9 Å off the site, and one F atom has moved 1.6 Å towards the defect's site.", "At a charge of +2 it can rearrange, but the best such structure that was found misses being stable by 0.09 eV where it comes nearest: it has 4 F at 1.47 to 2.24 Å, where Ca had 8 F at 2.35 Å (of which 4 F are now 2.76 to 3.30 Å away), and lies 1.1 Å off the site, and one F atom has moved 1.5 Å towards the defect's site, and two F have formed a bond of 1.44 Å.", "The defect's own relaxation in HSE06 gained 0.18 eV at +3, 0.26 eV at +2, 0.15 eV at +1, 0.03 eV at 0, 0.02 eV at −1, 0.03 eV at −2, 0.02 eV at −3 and 0.04 eV at −4.", "The following capture's numbers are only for information, and aren't settled, since its level isn't. At a charge of +1 the defect can capture an electron from the conduction-band bottom, which frees 8.67 eV. The atoms then move, by 8.3 amu^½ Å in mass-weighted distance, and give 3.89 eV to phonons, so the emission peaks at 4.78 eV. Of that relaxation, 0.68 eV is the correction for the cell's size, mostly for the ions' polarisation beyond it. The motion and its forces are only those within the cell. Any error in HSE06's gap passes into these energies. So this capture's relaxation probably includes a step from one well to another, which one pair of parabolas doesn't describe, and no phonon energy, Huang–Rhys factor, barrier or width is given.", "That near the valence-band top, and at so high a charge, (+3/+1) may not lie in the gap at all, given the error of the correction for the cell's size.", "HSE06 often makes so wide a gap too narrow, by a few tenths of an eV or, in the widest, by over 2 eV, so levels may lie further from one edge or both than is given, and one just inside the true gap may be missed.", "The search can miss holes that are trapped on separate anions, and the hybrid was given a further start for them only where its notes say so, on one choice of atoms. So a state with several holes may lie lower than any here, by some tenths of an eV or more, which would move or add levels on the valence band's side."], "on DD-RSH-CAM": ["Our DFT code then relaxed the perfect cell and ten of the defect's structures in DD-RSH-CAM, on the same lattice. The perfect cell's atoms hardly moved. The valence-band top is the perfect cell's highest level, moved by DD-RSH-CAM's step from its k-point to the true top, and the gap of 13.3 eV is DD-RSH-CAM's by our DFT code. DD-RSH-CAM's share of exact exchange falls from 100% at short range to 46% at long range, which is the inverse of the crystal's electronic permittivity, and is half way between at 0.3 Å.", "The study in r²SCAN has these doubts. At a charge of +1, but for the move of the valence-band top to HSE06's, holes are bound hardly more deeply than in the perfect crystal, if at all, and may lie on the host. So that charge isn't counted. Whether a charge more positive than 0 is stable isn't known, since that turns on an energy that this method can't give. The hybrid started only from its structures and what those became in the other hybrid, so a level beside a charge of +1 isn't settled here either.", "At each structure's end our DFT code searched for a lower electronic state, with the net spin free. The atoms were held in that search, so it can miss a state that is lower only once they have moved. For the states that count it found none more than 0.03 eV lower.", "At a charge of +3 the defect was also relaxed from the structure and spin that it has in HSE06, which gave no clearly lower state that it holds tightly.", "With r²SCAN, VASP also relaxed the states that are stable or nearly so in a larger supercell, of 117 atoms whose images lie 12.8 Å apart, and corrected them likewise. That changed their energies by +0.20 eV at +3, +0.28 eV at +2, +0.08 eV at +1, +0.06 eV at 0, +0.09 eV at −1, +0.18 eV at −2 and +0.27 eV at −3. DD-RSH-CAM wasn't run in that cell, and its energies at those charges are given the same changes. Any other charge takes the change of the nearest one that was repeated.", "As the Fermi level rises through the gap, the defect's charge seems to go from +3 to +1, then 0, then −2, then −3, then −4. (+3/+1) isn't settled, and came out 3.03 eV above the valence-band top and 10.31 eV below the conduction-band bottom. It takes more than one electron at once (negative U), and there the charge +2 lies 0.22 eV higher. (+1/0) isn't settled, and came out 3.39 eV above the valence-band top and 9.96 eV below the conduction-band bottom. (0/−2) lies 11.95 eV above the valence-band top and 1.40 eV below the conduction-band bottom. It takes more than one electron at once (negative U), and there the charge −1 lies 0.43 eV higher. (−2/−3) lies 12.92 eV above the valence-band top and 0.42 eV below the conduction-band bottom. (−3/−4) lies 12.95 eV above the valence-band top and 0.39 eV below the conduction-band bottom.", "Counting from the valence-band top, the study from r²SCAN's energies, in HSE06's gap of 9.4 eV, has (+3/+1) at 0.19 eV; (+1/0) at 0.90 eV; (0/−2) at 8.97 eV. That puts (+3/+1) 9.26 eV, (+1/0) 8.55 eV and (0/−2) 0.47 eV below HSE06's conduction-band bottom. Not all of that study's levels are settled.", "At a charge of 0, it has 4 F at 1.53 to 1.61 Å, where Ca had 8 F at 2.35 Å (of which 4 F are now 3.23 to 3.71 Å away), and lies 1.1 Å off the site, and 3 F atoms have moved 0.7 Å towards the defect's site. At a charge of +1, with one unpaired electron and 82% of the atoms' spin on one F, it has 4 F at 1.49 to 1.70 Å, where Ca had 8 F at 2.35 Å (of which 4 F are now 2.71 to 3.31 Å away), and lies 1.1 Å off the site, and one F atom has moved 1.9 Å towards the defect's site. At a charge of −2, it has 2 F at 1.52 to 1.55 Å, where Ca had 8 F at 2.35 Å (of which 6 F are now 3.02 to 3.70 Å away), and lies 1.3 Å off the site, and one F atom has moved 2.0 Å away from the defect's site. At a charge of +3, with one unpaired electron and 80% of the atoms' spin on three F, it has 4 F at 1.53 Å, where Ca had 8 F at 2.35 Å (of which 4 F are now 2.67 to 3.21 Å away), and lies 1.0 Å off the site, and one F atom has moved 1.8 Å towards the defect's site. At a charge of −3, with one unpaired electron and 36% of the atoms' spin on one Be and one Ca, it has 2 F at 1.60 to 1.64 Å, where Ca had 8 F at 2.35 Å (of which 6 F are now 3.03 to 3.81 Å away), and lies 1.4 Å off the site, and one F atom has moved 1.9 Å away from the defect's site.", "At a charge of +2 it can rearrange, but the best such structure that was found misses being stable by 0.22 eV where it comes nearest: it has 4 F at 1.45 to 2.33 Å, where Ca had 8 F at 2.35 Å (of which 4 F are now 2.87 to 3.38 Å away), and lies 1.2 Å off the site, and one F atom has moved 1.5 Å towards the defect's site, and two F have formed a bond of 1.33 Å.", "The defect's own relaxation in DD-RSH-CAM gained 0.53 eV at +3, 1.38 eV at +2, 0.32 eV at +1, 0.13 eV at 0, 0.13 eV at −1, 0.11 eV at −2, 0.09 eV at −3 and 0.12 eV at −4.", "The following capture's numbers are only for information, and aren't settled, since its level isn't. At a charge of +1 the defect can capture an electron from the conduction-band bottom, which frees 9.96 eV. The atoms then move, by 8.9 amu^½ Å in mass-weighted distance, and give 3.71 eV to phonons, so the emission peaks at 6.25 eV. Of that relaxation, 0.73 eV is the correction for the cell's size, mostly for the ions' polarisation beyond it. The motion and its forces are only those within the cell. Any error in DD-RSH-CAM's gap passes into these energies. So this capture's relaxation probably includes a step from one well to another, which one pair of parabolas doesn't describe, and no phonon energy, Huang–Rhys factor, barrier or width is given.", "The charge −3 is stable by only 0.01 eV, which is within this method's error, so it may not be stable at all. In our tests on seven alkali halides, DD-RSH-CAM's gap was within 0.45 eV of the measured one in five, and 0.8 and 1.3 eV too wide in the two fluorides. So this gap may be too wide, and levels may lie nearer one edge or both than is given.", "The search can miss holes that are trapped on separate anions, and the hybrid was given a further start for them only where its notes say so, on one choice of atoms. So a state with several holes may lie lower than any here, by some tenths of an eV or more, which would move or add levels on the valence band's side."]}, "run_times": ["HSE06 single point, with a search for lower states, in our DFT code, 2 runs (60 atoms): 162 to 194 s each on 8 vCPUs (AMD EPYC, Intel Xeon).", "HSE06 relaxation, with a search for lower states, in our DFT code, 11 runs (60 atoms): 82 to 2,920 s each on 8 vCPUs (AMD EPYC, Intel Xeon).", "HSE06 band edges of the host in our DFT code (3 atoms): 7 s on 16 vCPUs (AMD EPYC).", "DD-RSH-CAM single point, with a search for lower states, in our DFT code, 2 runs (60 atoms): 270 to 516 s each on 8 vCPUs (AMD EPYC, Intel Xeon).", "DD-RSH-CAM relaxation, with a search for lower states, in our DFT code, 13 runs (60 atoms): 139 to 8,201 s each on 8 vCPUs (AMD EPYC, Intel Xeon).", "DD-RSH-CAM band edges of the host in our DFT code (3 atoms): 8 s on 16 vCPUs (AMD EPYC).", "HSE06 single point of a reference in our DFT code, 2 runs (1 to 2 atoms): 10 to 13 s each on 8 vCPUs (AMD EPYC).", "r²SCAN single point, with a search for lower states, in our DFT code, 5 runs (60 atoms): 30 to 589 s each on 8 vCPUs (AMD EPYC, Intel Xeon).", "r²SCAN single point of a reference in our DFT code, 2 runs (1 to 2 atoms): 3 to 11 s each on 8 vCPUs (AMD EPYC, Intel Xeon).", "G₀W₀ of the host in our DFT code (3 atoms): 6 s on 16 vCPUs (AMD EPYC).", "G₀W₀ of a doped supercell in our DFT code, 2 runs (60 atoms): 128 to 333 s each on 16 vCPUs (Intel Xeon)."]}